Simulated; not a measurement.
{"film": "Ni", "face": "Ni(111)", "precursor": "Ni(Me-amd)2", "co_reactants": ["HI", "H2"], "abbreviations": {"HMe-amd": "N,N'-dimethylacetamidine, C4H10N2", "Me-amd": "N,N'-dimethylacetamidinate, C4H9N2"}, "about": "A calculated cycle of thermal atomic layer deposition (ALD), in growth on one face of the film itself, so it says nothing of nucleation on another material. Its values are calculated, and use a measurement only where they say so. The precursor and the process may never have been tried, and volatility wasn't calculated. * marks an adsorbed species, (g) a gas and (s) a solid. Formulas show which atoms are joined, and no multiple bonds.", "caveat": "In rev-vdW-DF2's tests of this slab with Cl, CO and an adatom, a finer k-mesh than the energies' moved an energy of adsorption by up to 0.01 eV (0.8%), a wider cell (where the site was the same) by 0.007 eV (0.4%), and more held layers by 0.01 eV (0.6%), where the percentages are of those energies' mean size. r²SCAN+rVV10 makes the clean slab a stronger magnet than rev-vdW-DF2 does (0.81 μB an atom against 0.65), and can stand apart on it: counted from CH₄ and H₂, it puts a C atom 0.48 eV higher, against at most 0.13 on the pure metals without spin.", "series": ["Thermal ALD on Ni(111) with HI and then H2, in which the metal's precursor changes", "Thermal ALD on Ni(111) from Ni(Me-amd)2, in which the co-reactant changes", "Thermal ALD from Ni(Me-amd)2 and HI and then H2, in which the film or its face changes"], "conditions": "Ni(Me-amd)2 at 10 Pa for 2 s, then HI at 100 Pa for 10 s, then H2 at 100 Pa for 10 s, each followed by 5 s in vacuum.", "method": {"slab": "The slab was cut from the crystal at rev-vdW-DF2's lattice (a = 3.497 Å), and is 6.1 Å thick, with its lowest 50% of atoms held. It's a magnet in rev-vdW-DF2, with up to 0.7 μB on an atom, and the learned potentials that proposed its structures take no spin.", "dft": "Plane-wave PAW DFT in our DFT code. Each adsorbed fragment and each step was calculated alone on a slab about 11 to 14 Å wide. Learned potentials proposed poses and paths, and rev-vdW-DF2 gave the structures and the adsorbates' harmonic vibrations. r²SCAN+rVV10, optB88-vdW and RPBE are single points on those. optB88-vdW is close kin to rev-vdW-DF2, so their agreement shows little. RPBE has no dispersion, and can leave a molecule unbound on those structures, which acts as a false barrier to its landing, so its kinetics means little for bulky precursors.", "network": "The steps were listed by rule: the loss of each ligand, the scissions of small fragments, chosen transfers of H and of ligands, and the ways to volatile products. A step outside that list may be faster. A metal complex or silane that any of our cycles doses is taken only in the pose in which it lands, even where a step makes it on the face. Some have a form that is lower by 0.2 to about 2 eV, so such a step can be far too slow. A larger ligand breaks down only by the one or two routes that a rough search with the learned potential PET-MAD found easiest, and takes H in one order. That choice matters: for one Ru precursor, adding other cycles' carbon fragments cut the growth 7 to 600 times, and the precursor's own deposition thousands of times.", "rates": "Harmonic transition-state theory, on the adsorbates' own modes less a saddle's lowest, with those under 50 cm⁻¹ raised to that, and ideal gases with their full entropy. There's no tunnelling, and equivalent paths count once. Diffusion and a molecule's landing in its adsorbed state are assumed to have no barrier. An atom joins or leaves a solid, with no barrier, as a bare adatom. On a flat face a lone one usually lies well above the solid, so the last ligand may leave more easily at a real step or island. A metal atom can also do so with one of the face's O, as at a kink, and in a further run with one halogen. Either can give etching, which may or may not be real. Where DFT's layers of a compound film's own elements, or of Al or Zn, gather into islands, atoms also pass straight between those and the solids, which can speed etching as well as growth, though a step's values are a lone adatom's. Other atoms first have to leave theirs.", "simulation": "Our own mean-field rate equations, with 15 sites a nm² and nothing fitted to measurements, ran from the clean face for up to 100 cycles. Residues can go on building up for thousands, so even a growth that isn't marked as still changing may later fall, or stop. By-products never return, one with a metal, Si or B but no C or H leaves no faster than its vapour pressure in that functional allows (where it isn't also a reactant, and the calculated solids and 100 Pa of O2 can make it up; RPBE's is often many powers of ten above the others', and can give false etching), and the face keeps its structure. In a cycle, residues stay on top and block the face, and a solid that their chemical potentials favour is only noted. The precursor was also run by itself, on the steps that all its cycles on this face share, and once more with its metal's carbides, nitrides, oxides and phosphides free to grow and one atomic layer of the film within reach. Any carbon of its own can also become graphite, with no barrier, in a third such run, and in no other. In those three its own O, and its N except on a nitride, are crowded as its other fragments are. No other solid has a surface of its own, so the model can miss the growth of an oxide that ends a real window. The cycles ended sooner only where they repeated exactly, or were very slow to integrate. Any others are marked as still changing if their deposit varied by over 5% plus 0.005 atoms a nm² in the last 30, unless they swing. A swing's mean can depend on the time steps. Bare foreign adatoms that are under 1e-20 a site name no solid, unless the face also holds islands of them, or bare carbon chains.", "crowding": "A fragment's binding weakens as in DFT's layers of it, or of one with the same two or more atoms other than H, and steeply beyond the densest, which a small cell can make too sharp for a large ligand. Any other, and NH3, is raised by the layer's spreading pressure times its van der Waals footprint, and if it's volatile by at most its binding. Any attraction in DFT's layers is left out, unless single atoms gather into islands. A gas with a calculated vapour pressure counts as volatile above 1e-4 Pa, a sharp switch that can itself start or stop the growth. Only this cycle's own layers lend their curves, so another cycle on this face may crowd the same fragment differently. A molecule that may lie on top of the layer takes almost no room, so one that evaporates slowly can pile up past a layer. A metal complex's saddle is raised as its reactants are, and any other by the mean of its two sides. There are no hydrogen bonds between unlike species, so NH3 and H2O are hindered too much. In 5678 of our rev-vdW-DF2 calculations of a fragment or a saddle in a layer of another, made after this rule was chosen, the mean rise was 0.52 eV, and 0.80 eV by this rule, whose mean error was 0.50 eV (77% of the rises' mean size). 40% of those layers were of O, CO, Cl or F, and 75% on pure metals. A full layer can jam, since a step's products need their whole size in it, which can give a false lack of growth. Growth can be very sensitive to those sizes: making one residue 7% smaller cut one cycle's a hundredfold, and giving fragments that differ only in H their own sizes, in place of one, moved some onsets by over 200 K, in several functionals alike. The model also assumes that H crowds only H, that bare metal atoms crowd only each other, that a co-reactant's own O, N, halogen, Si, B, Al or Zn species crowd only each other (but for O beside a halide or oxide precursor), and that all the rest crowd each other. In DFT's layers those groups do crowd each other. The assumption stands in for a real layer's defects and for reactions on top of it, so the groups' amounts can add up to more than a real face holds. One further run has a single group. Where a layer was calculated in two cells, and its lone fragment binds more strongly in the wider one than in the narrower, that gain is left out, as is any smaller repulsion."}, "checks_against_measurements": ["This model missed our pass mark against published processes (70% of each outcome right, and temperatures within 50 K, better than guessing their median and 75% in order). So did an earlier version, whose cases guided its changes. It ran at its own doses, on flat faces, and is fitted to no case, but wasn't built blind to any. Growth counted, self-limited or not, at any temperature that the paper tried, unless one foreign solid stayed favoured. The figures are rev-vdW-DF2's. Its new cases are too few for a pass. Of 6 processes that grew the metal, it grew it in 3, but all of those are just old cases with one more dose. In 6 that grew an oxide or a nitride, it grew no metal, but nothing else either. For 7 precursors, its temperatures of decomposition were a mean 219 K from the published ones (42% of the absolute temperature; +162 K with its sign), or 120 K (23%; +40 K) if their carbon can become graphite, against 85 K for guessing their median. Many of the published ones are only upper bounds, and one is disputed. On the old cases, which are no test of the changes, it grew the metal in 19 of the 24 that did (RPBE in 4, and rev-vdW-DF2 in 2 if every adsorbate crowds every other), and wrongly in 3 of the 11 that didn't. It was off by 78 K (16%; +58 K) in 18 lowest reported temperatures of growth, against 47 K for guessing, and by 267 K (50%; +255 K) in 8 of decomposition, or 126 K (24%; +37 K) with graphite, against 86 K. Temperatures outside 50 to 650 °C count as those ends, and without graphite 9 of the 15 precursors didn't decompose below 650 °C. Most of the processes that grew the metal burn the ligands of Ru, Rh or Ir, and none confirms the model's growth from a chloride, or of a silicide or an aluminide.", "The model also missed our pass mark on published processes for Co, Cu, Ni, Pt, W and four nitrides, with no silicide or aluminide among them. They were listed beforehand, but the model was then changed after runs on closely related cycles, and a few weren't calculated. In rev-vdW-DF2 it grew the metal in 13 of 15 that did (7 if every adsorbate crowds every other, and 4 in RPBE), though two of those were only a Cu precursor's own decomposition. The count stayed at 13 until more of nitrogen's steps were added, which made it 14, but that came after these results had been seen, so the gain is no test. It grew the metal in just 2 of 12 more that had been set aside as poorer tests. It grew a conducting nitride in 2 of 10 that did, and only from 450 °C. Of 28 that gave an oxide, another nitride or nothing, it wrongly grew the conductor in 11 (4 with that crowding), and nothing in 14. With O₂ or O₃ as the only co-reactant, all 12 processes of Co, Cu, Ni and W really gave oxides, but it gave the metal in 7. It was off by a mean 122 K (23% of the absolute temperature; +89 K with its sign) in 11 lowest reported temperatures of growth, most of all on the nitrides, against 79 K for guessing their median. In 11 temperatures of decomposition, many only bounds and none on Cu or Ni, it was off by 264 K (51%; +264 K), or 135 K (26%; +84 K) with graphite, against 66 K. Those figures count as 650 °C the 2 that didn't grow below that, and the 7 that didn't decompose (1 with graphite).", "Against the tabulated enthalpies of 26 whole reactions of 12 precursors (halides, carbonyls and RuO₄), for each molecule of precursor, the mean absolute error was 1.57 eV (47% of the mean size) in rev-vdW-DF2, 1.59 (47%) in r²SCAN+rVV10, 1.94 (57%) in optB88-vdW and 1.76 (52%) in RPBE. Every one was too far uphill in every method, so the methods' spread doesn't show this error. VASP repeated three of them in all but RPBE, and was a further 0.05 to 0.36 eV uphill (2% to 13% of the error). In rev-vdW-DF2, 93 differences between them of over 0.3 eV (5.1 on average) were 15% off, and 95% had the right sign. So rev-vdW-DF2 missed our pass mark (0.5 eV and 15%). For 3 that burn two precursors' ligands, the mean absolute error was 5.53 eV (8.9% of the mean size) in rev-vdW-DF2, 4.46 (7.1%) in r²SCAN+rVV10, 5.67 (9.1%) in optB88-vdW and 4.88 (7.8%) in RPBE. So rev-vdW-DF2 missed our pass mark (the same).", "Against 15 barriers of small molecules on Ru, Rh, Ir and NiAl, derived from measurements (three are those of functionals that match molecular beams, one of them RPBE), the mean absolute error was 0.41 eV (46% of the mean size) in rev-vdW-DF2, 0.50 (55%) in r²SCAN+rVV10, 0.35 (39%) in optB88-vdW and 0.16 (18%) in RPBE. On average rev-vdW-DF2 put the 7 from the gas 0.56 eV (77%) too low, the 5 splittings on the surface 0.29 eV (31%) too low and the 3 recombinations 0.28 eV (22%) too high. In rev-vdW-DF2, 29 differences between them of over 0.2 eV (0.87 on average) were 58% off, and 86% had the right sign. So rev-vdW-DF2 missed our pass mark (0.2 eV and 25%, with differences under 50% off and 85% right in sign). RPBE met it. Trends between faces are barely tested. No measured case had a halogen, a precursor or a large ligand, or was on Mo or a silicide.", "Against 9 binding energies of H, O and small molecules on Ru, Rh and Ir, derived from measurements, the mean absolute error was 0.33 eV (29% of the mean size) in rev-vdW-DF2, 0.49 (43%) in r²SCAN+rVV10, 0.33 (29%) in optB88-vdW and 0.29 (25%) in RPBE. In rev-vdW-DF2, all of them were too strong. RPBE's error is mostly that of NH₃ and two alkanes, which it binds too weakly or not at all. In rev-vdW-DF2, 7 differences between them of over 0.2 eV (0.61 on average) were 25% off, and 100% had the right sign. So rev-vdW-DF2 missed our pass mark (0.2 eV and 25%, with differences under 50% off and 85% right in sign). Trends between faces are barely tested. No measured case had a halogen, a precursor or a large ligand, or was on Mo or a compound."], "this_network": {"fragments": 69, "steps": {"with a saddle": 97, "dropped, since a fragment of theirs falls apart by itself": 2, "left out for want of a value": 1}, "layers": 13, "left_out": ["NH3* + I* → NH2* + HI*"]}, "how_steps_are_given": "Each functional's list is the reaction energy and the barrier (electronic, in eV), and log10 of the rate constant per second at 200, 300 and 400 °C. All are for the bare face, and count from reactants that lie apart, so crowding changes them. A rate is the constant times each reactant's coverage, and a landing's is for one site at its dose's pressure. The bonds and the prefactor are rev-vdW-DF2's, and the prefactor goes with the electronic barrier at 300 °C. The lists of fastest steps rank only scissions, chosen transfers and desorption, and not additions or most other reverse steps, which may be faster.", "cycle": {"simulation": "rev-vdW-DF2's at 325 °C", "outcome": "self-limited growth", "its last cycle's balance for each Ni atom, to two figures, without traces but with side reactions, which an endless supply of gas can make huge": "1.2 Ni(Me-amd)2(g) + 74000 HI(g) → Ni(s) + 0.23 NiI2(g) + C2H4(g) + 4.9 HCN(g) + 37000 H2(g) + 37000 I2(g) + 2.9 CH4(g) + 1.6 I(g)", "doubt": "For its gases to leave at 325 °C, the model's crowding has to weaken their binding: I2's by at least 2.1 eV, I's by at least 1.4 eV and NiI2's by at least 1.9 eV. On a real face they may stay, or react in another way.", "route": "One closed route along that cycle's net flows, for one unit of Ni. Others run beside it, so its net reaction needn't be the balance. On balance this route takes up no HI.", "net": {"reaction": "Ni(Me-amd)2(g) + H2(g) → Ni(s) + 4 HCN(g) + 4 CH4(g)", "electronic energy, and free energy at 200, 300 and 400 °C with each gas at 1 bar, in eV": {"rev-vdW-DF2": [2.4, -2.29, -3.17, -4.05], "r²SCAN+rVV10": [2.65, -2.04, -2.93, -3.81], "optB88-vdW": [2.18, -2.52, -3.4, -4.28], "RPBE": [0.71, -3.98, -4.87, -5.74]}, "agreement": "The functionals agree on the sign at 300 °C, where they differ by up to 1.94 eV, or 54% of its mean size.", "by_other_methods": {"about": "Enthalpy at 298 K, partly from measurement. The gases and the solid's free atoms are in each method, in Gaussians, with rev-vdW-DF2's vibrations. The atoms condense by their elements' measured enthalpies of sublimation (CRC Handbook, 2000), and a compound forms from its elements in rev-vdW-DF2. It has no spin–orbit coupling, whose lowering of a heavy atom would put deposition further downhill. No rate or simulation uses it. Against the tabulated enthalpies of 12 reductions of gaseous halides and oxides by H₂, the mean absolute error was 0.46 eV (20% of the mean size) in ωB97M-V, 0.55 (23%) in ωB97M(2) and 0.35 (15%) in CCSD(T). So ωB97M-V missed our pass mark (0.5 eV and 15%). On the 26 reactions by which the slabs' methods were checked, the mean absolute error was 0.72 eV (21% of the mean size) in ωB97M-V, 0.85 (25%) in ωB97M(2) and 0.32 (9.4%) in CCSD(T). On the 3 that burn ligands, the mean absolute error was 1.68 eV (2.7% of the mean size) in ωB97M-V, 1.68 (2.7%) in ωB97M(2) and 0.32 (2.1%) in CCSD(T) (on the 1 that gave a value). No scored case had Rh or Ir. The double hybrid ωB97M(2) can break down on Ni and Co complexes: it gives 4.0 eV for Ni(CO)4 → Ni + 4 CO, over twice CCSD(T)'s 1.9. No scored case had Co.", "enthalpy_at_25_°C_eV": {"CCSD(T)": 1.06, "ωB97M-V": 0.95, "ωB97M(2)": 1.55}}}, "doses": [{"dose": "Ni(Me-amd)2", "sum": "Ni(Me-amd)2(g) → Ni(s) + 4 HCN(g) + 7 H2(g) + 2 C2*", "steps": [{"step": "Ni(Me-amd)2(g) → Ni(Me-amd)2*", "rev-vdW-DF2": [-3.37, 0.0, 3.7, 3.7, 3.7], "r²SCAN+rVV10": [-3.81, 0.0, 3.7, 3.7, 3.7], "optB88-vdW": [-3.37, 0.0, 3.7, 3.7, 3.7], "RPBE": [0.29, 0.29, -11.0, -10.4, -9.9]}, {"step": "Ni(Me-amd)2* → Ni(CH3NC(CH3)NCH2)(Me-amd)* + H*", "rev-vdW-DF2": [-0.22, 0.6, 8.1, 9.0, 9.6], "r²SCAN+rVV10": [-0.15, 0.65, 7.5, 8.5, 9.2], "optB88-vdW": [-0.14, 0.7, 7.0, 8.1, 8.9], "RPBE": [-0.05, 0.75, 6.5, 7.7, 8.5], "bonds_at_the_saddle": "C–H 1.52 Å", "log10_prefactor": 14.3}, {"step": "Ni(CH3NC(CH3)NCH2)(Me-amd)* → Ni(Me-amd)* + CH3NC(CH3)NCH2*", "note": "Its top is the highest of several saddles.", "rev-vdW-DF2": [0.31, 0.99, 4.6, 6.4, 7.7], "r²SCAN+rVV10": [0.08, 0.76, 7.0, 8.5, 9.5], "optB88-vdW": [0.18, 0.97, 4.9, 6.7, 7.9], "RPBE": [-0.65, 0.55, 9.3, 10.3, 11.1], "bonds_at_the_saddle": "Ni–N 2.63 Å", "log10_prefactor": 15.2}, {"step": "Ni(Me-amd)* → Ni* + Me-amd*", "rev-vdW-DF2": [0.19, 0.41, 8.8, 9.5, 10.0], "r²SCAN+rVV10": [0.18, 0.51, 7.7, 8.6, 9.3], "optB88-vdW": [0.21, 0.4, 8.9, 9.6, 10.1], "RPBE": [0.19, 0.33, 9.6, 10.2, 10.6], "bonds_at_the_saddle": "Ni–N 3.47 Å", "log10_prefactor": 13.1}, {"step": "Me-amd* → CH3NC(CH3)NCH2* + H*", "rev-vdW-DF2": [-0.19, 0.55, 8.7, 9.5, 10.1], "r²SCAN+rVV10": [-0.1, 0.64, 7.8, 8.7, 9.4], "optB88-vdW": [-0.12, 0.65, 7.6, 8.6, 9.3], "RPBE": [-0.04, 0.69, 7.3, 8.3, 9.1], "bonds_at_the_saddle": "C–H 1.52 Å", "log10_prefactor": 14.4}, {"step": "CH3NC(CH3)NCH2* → CH3NC(CH3)NCH* + H*", "times": "2", "rev-vdW-DF2": [-0.09, 0.57, 8.6, 9.4, 10.0], "r²SCAN+rVV10": [-0.03, 0.6, 8.2, 9.1, 9.8], "optB88-vdW": [0.01, 0.68, 7.4, 8.5, 9.2], "RPBE": [0.04, 0.68, 7.4, 8.5, 9.2], "bonds_at_the_saddle": "C–H 1.62 Å", "log10_prefactor": 14.4}, {"step": "CH3NC(CH3)NCH* → CH3NC(CH3)NC* + H*", "times": "2", "rev-vdW-DF2": [-0.38, 0.49, 9.2, 9.9, 10.4], "r²SCAN+rVV10": [-0.22, 0.64, 7.6, 8.6, 9.3], "optB88-vdW": [-0.38, 0.5, 9.0, 9.8, 10.3], "RPBE": [-0.53, 0.31, 11.1, 11.5, 11.7], "bonds_at_the_saddle": "C–H 1.45 Å", "log10_prefactor": 14.2}, {"step": "CH3NC(CH3)NC* → CH2NC(CH3)NC* + H*", "times": "2", "rev-vdW-DF2": [0.06, 0.78, 5.8, 6.9, 7.8], "r²SCAN+rVV10": [0.16, 0.83, 5.2, 6.5, 7.4], "optB88-vdW": [0.13, 0.89, 4.6, 6.0, 6.9], "RPBE": [0.33, 1.03, 3.2, 4.8, 5.9], "bonds_at_the_saddle": "C–H 1.54 Å", "log10_prefactor": 13.8}, {"step": "CH2NC(CH3)NC* → CHNC(CH3)NC* + H*", "times": "2", "rev-vdW-DF2": [-0.18, 0.5, 9.0, 9.7, 10.2], "r²SCAN+rVV10": [-0.24, 0.44, 9.7, 10.3, 10.7], "optB88-vdW": [-0.07, 0.62, 7.7, 8.7, 9.4], "RPBE": [-0.06, 0.67, 7.2, 8.3, 9.0], "bonds_at_the_saddle": "C–H 1.64 Å", "log10_prefactor": 14.1}, {"step": "CHNC(CH3)NC* → CNC(CH3)NC* + H*", "times": "2", "rev-vdW-DF2": [-0.72, 0.18, 13.0, 13.1, 13.1], "r²SCAN+rVV10": [-0.7, 0.17, 13.0, 13.1, 13.1], "optB88-vdW": [-0.7, 0.22, 12.5, 12.8, 12.9], "RPBE": [-0.85, 0.03, 13.0, 13.1, 13.1], "bonds_at_the_saddle": "C–H 1.44 Å", "log10_prefactor": 14.6}, {"step": "CNC(CH3)NC* → CNC(CH2)NC* + H*", "times": "2", "rev-vdW-DF2": [0.64, 1.73, -4.0, -1.2, 0.9], "r²SCAN+rVV10": [0.63, 1.79, -4.7, -1.7, 0.4], "optB88-vdW": [0.65, 1.74, -4.2, -1.3, 0.8], "RPBE": [0.76, 2.08, -7.8, -4.3, -1.8], "bonds_at_the_saddle": "C–H 1.83 Å", "log10_prefactor": 14.0}, {"step": "CNC(CH2)NC* → CH2CNC* + CN*", "times": "2", "rev-vdW-DF2": [0.76, 1.44, -1.5, 1.1, 2.8], "r²SCAN+rVV10": [0.4, 1.38, -0.8, 1.6, 3.3], "optB88-vdW": [0.84, 1.5, -2.1, 0.6, 2.4], "RPBE": [1.3, 1.95, -6.9, -3.4, -0.9], "bonds_at_the_saddle": "C–N 1.92 Å", "log10_prefactor": 13.8}, {"step": "CH2CNC* → CH2C* + CN*", "times": "2", "rev-vdW-DF2": [-0.59, 0.42, 9.3, 10.0, 10.6], "r²SCAN+rVV10": [-0.79, 0.41, 9.4, 10.2, 10.7], "optB88-vdW": [-0.61, 0.4, 9.5, 10.2, 10.7], "RPBE": [-0.59, 0.4, 9.5, 10.3, 10.8], "bonds_at_the_saddle": "N–C 1.84 Å", "log10_prefactor": 13.7}, {"step": "CH2C* → CHC* + H*", "times": "2", "rev-vdW-DF2": [-0.03, 0.84, 5.4, 6.7, 7.6], "r²SCAN+rVV10": [-0.11, 0.75, 6.3, 7.5, 8.3], "optB88-vdW": [0.08, 0.96, 4.1, 5.6, 6.7], "RPBE": [0.16, 1.01, 3.6, 5.2, 6.4], "bonds_at_the_saddle": "C–H 1.34 Å", "log10_prefactor": 14.1}, {"step": "CHC* → C2* + H*", "times": "2", "rev-vdW-DF2": [0.51, 1.3, 1.0, 3.1, 4.7], "r²SCAN+rVV10": [0.42, 1.28, 1.2, 3.3, 4.8], "optB88-vdW": [0.53, 1.35, 0.4, 2.6, 4.2], "RPBE": [0.57, 1.35, 0.4, 2.7, 4.3], "bonds_at_the_saddle": "C–H 1.46 Å", "log10_prefactor": 14.5}, {"step": "CN* + H* → HCN*", "times": "4", "rev-vdW-DF2": [-0.07, 1.0, 3.3, 5.2, 6.5], "r²SCAN+rVV10": [0.06, 1.1, 2.3, 4.3, 5.7], "optB88-vdW": [-0.07, 1.02, 3.1, 5.0, 6.3], "RPBE": [-0.09, 1.0, 3.3, 5.2, 6.5], "bonds_at_the_saddle": "C–H 1.66 Å", "log10_prefactor": 13.9}, {"step": "HCN* → HCN(g)", "times": "4", "rev-vdW-DF2": [1.7, 1.7, -0.9, 2.2, 4.3], "r²SCAN+rVV10": [1.92, 1.92, -3.2, 0.3, 2.7], "optB88-vdW": [1.55, 1.55, 0.7, 3.5, 5.4], "RPBE": [0.83, 0.83, 8.3, 9.8, 10.8], "log10_prefactor": 17.1}, {"step": "2 H* → H2*, with no saddle by assumption", "times": "7", "note": "Many starts of H2* fell apart as they relaxed on the learned potential PET-MAD, so the simulation lets it split and rejoin with no saddle, beside any path that has one. DFT didn't test that.", "reaction_energy_eV": {"rev-vdW-DF2": 0.82, "r²SCAN+rVV10": 0.85, "optB88-vdW": 0.79, "RPBE": 0.76}}, {"step": "H2* → H2(g)", "times": "7", "rev-vdW-DF2": [0.26, 0.26, 11.8, 12.2, 12.4], "r²SCAN+rVV10": [0.35, 0.35, 10.9, 11.4, 11.7], "optB88-vdW": [0.2, 0.2, 12.5, 12.7, 12.9], "RPBE": [0.0, 0.0, 13.0, 13.1, 13.1], "log10_prefactor": 14.4}, {"step": "Ni* → Ni(s)", "reaction_energy_eV": {"rev-vdW-DF2": -1.17, "r²SCAN+rVV10": -1.26, "optB88-vdW": -1.11, "RPBE": -1.05}}]}, {"dose": "H2", "sum": "8 H2(g) + 2 C2* → 4 CH4(g)", "steps": [{"step": "H2(g) → H2*", "times": "8", "rev-vdW-DF2": [-0.26, 0.0, 5.8, 5.7, 5.7], "r²SCAN+rVV10": [-0.35, 0.0, 5.8, 5.7, 5.7], "optB88-vdW": [-0.2, 0.0, 5.8, 5.7, 5.7], "RPBE": [0.0, 0.0, 4.2, 4.4, 4.5]}, {"step": "H2* → 2 H*, with no saddle by assumption", "times": "8", "note": "Many starts of H2* fell apart as they relaxed on the learned potential PET-MAD, so the simulation lets it split and rejoin with no saddle, beside any path that has one. DFT didn't test that.", "reaction_energy_eV": {"rev-vdW-DF2": -0.82, "r²SCAN+rVV10": -0.85, "optB88-vdW": -0.79, "RPBE": -0.76}}, {"step": "C2* + H* → CHC*", "times": "2", "rev-vdW-DF2": [-0.51, 0.79, 5.5, 6.9, 7.9], "r²SCAN+rVV10": [-0.42, 0.86, 4.7, 6.3, 7.4], "optB88-vdW": [-0.53, 0.82, 5.1, 6.6, 7.6], "RPBE": [-0.57, 0.78, 5.6, 7.0, 7.9], "bonds_at_the_saddle": "C–H 1.46 Å", "log10_prefactor": 13.8}, {"step": "CHC* + H* → C2H2*", "times": "2", "rev-vdW-DF2": [-0.31, 0.82, 5.1, 6.6, 7.7], "r²SCAN+rVV10": [-0.29, 0.84, 4.9, 6.5, 7.6], "optB88-vdW": [-0.34, 0.83, 4.9, 6.5, 7.6], "RPBE": [-0.39, 0.85, 4.8, 6.3, 7.5], "bonds_at_the_saddle": "C–H 1.77 Å", "log10_prefactor": 13.8}, {"step": "C2H2* → 2 CH*", "times": "2", "rev-vdW-DF2": [0.32, 1.07, 2.0, 4.0, 5.3], "r²SCAN+rVV10": [0.52, 1.18, 0.8, 2.9, 4.4], "optB88-vdW": [0.28, 1.07, 2.0, 4.0, 5.3], "RPBE": [0.31, 1.09, 1.8, 3.8, 5.2], "bonds_at_the_saddle": "C–C 1.90 Å", "log10_prefactor": 13.3}, {"step": "CH* + H* → CH2*", "times": "4", "rev-vdW-DF2": [0.38, 0.66, 6.4, 7.7, 8.6], "r²SCAN+rVV10": [0.29, 0.65, 6.6, 7.9, 8.7], "optB88-vdW": [0.36, 0.67, 6.3, 7.6, 8.5], "RPBE": [0.33, 0.65, 6.6, 7.9, 8.7], "bonds_at_the_saddle": "C–H 1.67 Å", "log10_prefactor": 13.6}, {"step": "CH2* + H* → CH3*", "times": "4", "rev-vdW-DF2": [-0.02, 0.63, 6.8, 8.0, 8.9], "r²SCAN+rVV10": [-0.12, 0.62, 6.9, 8.1, 8.9], "optB88-vdW": [-0.07, 0.63, 6.8, 8.0, 8.9], "RPBE": [-0.12, 0.61, 7.0, 8.2, 9.0], "bonds_at_the_saddle": "C–H 1.74 Å", "log10_prefactor": 13.5}, {"step": "CH3* + H* → CH4*", "times": "4", "rev-vdW-DF2": [0.14, 0.92, 4.3, 6.1, 7.4], "r²SCAN+rVV10": [0.25, 1.09, 2.4, 4.6, 6.1], "optB88-vdW": [-0.02, 0.85, 5.0, 6.7, 7.9], "RPBE": [-0.42, 0.72, 6.4, 7.8, 8.9], "bonds_at_the_saddle": "C–H 1.56 Å", "log10_prefactor": 14.1}, {"step": "CH4* → CH4(g)", "times": "4", "rev-vdW-DF2": [0.13, 0.13, 11.5, 11.5, 11.5], "r²SCAN+rVV10": [0.16, 0.16, 11.1, 11.2, 11.3], "optB88-vdW": [0.17, 0.17, 11.0, 11.1, 11.2], "RPBE": [-0.08, 0.0, 13.0, 13.1, 13.0], "log10_prefactor": 12.7}]}]}, "competing_reactions": {"fastest_steps_of_each_reactant_and_ligand": {"Ni(Me-amd)2*": [{"step": "Ni(Me-amd)2* → Ni(CH3NC(CH3)NCH2)(Me-amd)* + H*", "values": "as above"}, {"step": "Ni(Me-amd)2* → Ni(Me-amd)* + Me-amd*", "rev-vdW-DF2": [0.27, 0.94, 5.5, 7.3, 8.5], "r²SCAN+rVV10": [0.03, 0.78, 7.2, 8.7, 9.7], "optB88-vdW": [0.16, 0.85, 6.5, 8.1, 9.2], "RPBE": [-0.67, 0.32, 12.1, 12.7, 13.1], "bonds_at_the_saddle": "Ni–N 2.97 Å", "log10_prefactor": 15.6}, {"step": "Ni(Me-amd)2* + H* → Ni(Me-amd)* + HMe-amd*", "note": "Its top is the highest of several saddles.", "rev-vdW-DF2": [0.55, 1.54, -0.5, 2.4, 4.4], "r²SCAN+rVV10": [0.49, 1.59, -1.0, 2.0, 4.0], "optB88-vdW": [0.45, 1.5, -0.1, 2.7, 4.7], "RPBE": [-0.2, 1.07, 4.5, 6.5, 7.9], "bonds_at_the_saddle": "Ni–N 1.96 Å, N–H 1.43 Å", "log10_prefactor": 15.9}, {"step": "Ni(Me-amd)2* → Ni(Me-amd)2(g)", "rev-vdW-DF2": [3.37, 3.37, -11.2, -5.0, -0.6], "r²SCAN+rVV10": [3.81, 3.81, -15.9, -8.9, -4.0], "optB88-vdW": [3.37, 3.37, -11.2, -5.0, -0.7], "RPBE": [-0.29, 0.0, 13.0, 13.1, 13.1], "log10_prefactor": 24.6}], "HI*": [{"step": "HI* → H* + I*, with no saddle by assumption", "note": "Many starts of HI* fell apart as they relaxed on the learned potential PET-MAD, so the simulation lets it split and rejoin with no saddle, beside any path that has one. DFT didn't test that.", "reaction_energy_eV": {"rev-vdW-DF2": -1.99, "r²SCAN+rVV10": -2.26, "optB88-vdW": -1.96, "RPBE": -1.89}}, {"step": "Me-amd* + HI* → HMe-amd* + I*", "rev-vdW-DF2": [-1.71, 0.13, 11.4, 11.6, 11.8], "r²SCAN+rVV10": [-1.8, 0.22, 10.4, 10.8, 11.1], "optB88-vdW": [-1.67, 0.08, 11.9, 12.1, 12.2], "RPBE": [-1.43, 0.14, 11.3, 11.5, 11.7], "bonds_at_the_saddle": "I–H 1.70 Å, N–H 2.36 Å", "log10_prefactor": 12.7}, {"step": "HI* → HI(g)", "rev-vdW-DF2": [0.61, 0.61, 8.7, 9.7, 10.4], "r²SCAN+rVV10": [0.66, 0.66, 8.1, 9.2, 10.0], "optB88-vdW": [0.59, 0.59, 8.9, 9.8, 10.5], "RPBE": [-0.05, 0.0, 13.0, 13.1, 13.1], "log10_prefactor": 15.0}], "H2*": [{"step": "H2* → 2 H*", "rev-vdW-DF2": [-0.82, 0.07, 13.0, 13.1, 13.1], "r²SCAN+rVV10": [-0.85, 0.07, 13.0, 13.1, 13.1], "optB88-vdW": [-0.79, 0.1, 12.8, 12.9, 12.9], "RPBE": [-0.76, 0.09, 12.9, 13.0, 13.0], "bonds_at_the_saddle": "H–H 1.13 Å", "log10_prefactor": 13.7}, {"step": "H2* → H2(g)", "values": "as above"}], "Me-amd*": [{"step": "Me-amd* + HI* → HMe-amd* + I*", "values": "as above"}, {"step": "Me-amd* → CH3NC(CH3)NCH2* + H*", "values": "as above"}]}, "the_precursor_alone": {"about": "One dose and purge of the precursor on the clean face at 400 °C, in rev-vdW-DF2's simulation.", "gases_given_off_less_taken_up_per_nm2": {"H2(g)": 17, "HCN(g)": 9.5, "Ni(Me-amd)2(g)": -2.4, "C2H2(g)": 0.02}, "left_on_each_nm2": {"C2*": 4.7, "C*": 0.093}, "one_of_its_routes": "Ni(Me-amd)2(g) → Ni(s) + 4 HCN(g) + 7 H2(g) + 2 C2*", "steps": [{"step": "Ni(Me-amd)2(g) → Ni(Me-amd)2*", "values": "as above"}, {"step": "Ni(Me-amd)2* → Ni(CH3NC(CH3)NCH2)(Me-amd)* + H*", "values": "as above"}, {"step": "Ni(CH3NC(CH3)NCH2)(Me-amd)* → Ni(Me-amd)* + CH3NC(CH3)NCH2*", "values": "as above"}, {"step": "Ni(Me-amd)* → Ni* + Me-amd*", "values": "as above"}, {"step": "Me-amd* → CH3NC(CH3)NCH2* + H*", "values": "as above"}, {"step": "CH3NC(CH3)NCH2* → CH3NC(CH3)NCH* + H*", "times": "2", "values": "as above"}, {"step": "CH3NC(CH3)NCH* → CH3NC(CH3)NC* + H*", "times": "2", "values": "as above"}, {"step": "CH3NC(CH3)NC* → CH2NC(CH3)NC* + H*", "times": "2", "values": "as above"}, {"step": "CH2NC(CH3)NC* → CHNC(CH3)NC* + H*", "times": "2", "values": "as above"}, {"step": "CHNC(CH3)NC* → CNC(CH3)NC* + H*", "times": "2", "values": "as above"}, {"step": "CNC(CH3)NC* → CNC(CH2)NC* + H*", "times": "2", "values": "as above"}, {"step": "CNC(CH2)NC* → CH2CNC* + CN*", "times": "2", "values": "as above"}, {"step": "CH2CNC* → CH2C* + CN*", "times": "2", "values": "as above"}, {"step": "CH2C* → CHC* + H*", "times": "2", "values": "as above"}, {"step": "CHC* → C2* + H*", "times": "2", "values": "as above"}, {"step": "CN* + H* → HCN*", "times": "4", "values": "as above"}, {"step": "HCN* → HCN(g)", "times": "4", "values": "as above"}, {"step": "2 H* → H2*, with no saddle by assumption", "times": "7", "values": "as above"}, {"step": "H2* → H2(g)", "times": "7", "values": "as above"}, {"step": "Ni* → Ni(s)", "values": "as above"}]}, "by_thermodynamics": {"about": "Each reactant's most favourable overall reaction by itself or with the film, whatever its rate, among the calculated solids and this network's gases, by rev-vdW-DF2's free energy at 300 °C.", "Ni(Me-amd)2": {"reaction": "Ni(Me-amd)2(g) → Ni(s) + 7/2 C(s) + 2 N2(g) + 9/2 CH4(g)", "electronic energy, and free energy at 200, 300 and 400 °C with each gas at 1 bar, in eV": {"rev-vdW-DF2": [-3.62, -7.42, -8.11, -8.79], "r²SCAN+rVV10": [-3.66, -7.45, -8.15, -8.83], "optB88-vdW": [-3.75, -7.54, -8.24, -8.92], "RPBE": [-4.39, -8.19, -8.88, -9.56]}, "agreement": "The functionals agree on the sign at 300 °C, where they differ by up to 0.77 eV, or 9% of its mean size."}, "HI": {"reaction": "1/2 Ni(s) + HI(g) → 1/2 NiI2(s) + 1/2 H2(g)", "electronic energy, and free energy at 200, 300 and 400 °C with each gas at 1 bar, in eV": {"rev-vdW-DF2": [-0.57, -0.11, -0.03, 0.06], "r²SCAN+rVV10": [-0.88, -0.43, -0.34, -0.26], "optB88-vdW": [-0.7, -0.25, -0.16, -0.08], "RPBE": [-0.14, 0.31, 0.4, 0.48]}, "agreement": "The functionals disagree on the sign at 300 °C, where they differ by up to 0.74 eV, or 318% of its mean size."}, "H2": "none"}, "decomposition_in_the_gas": {"method": "Single points in Gaussian bases in our DFT code, on PBE0-D3(BJ) structures, for the single steps that a search with the learned potential OrbMol-v2 found likeliest. Saddles have transition-state theory's rates, and bonds that break without one a ceiling, from rejoining at every collision. The rates are for 10 Pa of the vapour in 100 Pa of N2, and are forward ones alone, so less is lost where the products rejoin. Surfaces, chains and routes of several steps aren't counted, and can be far faster. Against 5 measured rates of silanes' and aluminium alkyls' eliminations at high pressure, the rates were off by a mean factor of 18.1 in ωB97M-V, 19.8 in PBE0-D3(BJ) and 86.0 in r²SCAN-D4. As free-energy barriers, in ωB97M-V, 8 differences between them of over 0.2 eV (0.68 on average) were 29% off, and 100% had the right sign. So ωB97M-V missed our pass mark (tenfold, with differences under 50% off and 85% right in sign). No transition metal's rate was checked, nor the slowing at low pressure. These rates aren't in the simulation.", "Ni(Me-amd)2": {"fastest_at_400_°C": "Ni(Me-amd)2 → NiH(Me-amd) + CH3NC(CH3)NCH2", "doubts": ["Some of these results are doubtful; see the notes after them."], "log10 of a ceiling on the calculated channels' forward rate per second at 200, 300 and 400 °C": {"ωB97M-V": [-7.4, -2.3, 1.3], "PBE0-D3(BJ)": [-8.8, -3.4, 0.4], "r²SCAN-D4": [-7.5, -3.5, -0.3], "ωB97M(2)": [-10.5, -4.7, -1.8], "CCSD(T)": [-9.3, -5.1, -1.8]}, "notes_on_the_results": {"doubts": ["The fastest channel, Ni(Me-amd)2 → NiH(Me-amd) + CH3NC(CH3)NCH2, needs a change of spin, so its real rate may be lower by many powers of ten.", "ωB97M-V's energy of Ni(Me-amd)2 → NiH(Me-amd) + CH3NC(CH3)NCH2 is 43 kJ/mol below CCSD(T)'s 326 (both electronic), so the main value is unsure.", "The energy of Ni(Me-amd)2 → NiH(Me-amd) + CH3NC(CH3)NCH2 by ωB97M(2) lies 43 kJ/mol outside the other functionals' 283 to 305 (all electronic). Either side may be wrong."]}}, "HI": {"fastest_at_400_°C": "HI → H + I", "log10 of a ceiling on the calculated channels' forward rate per second at 200, 300 and 400 °C": {"ωB97M-V": [-24.1, -18.8, -15.0], "PBE0-D3(BJ)": [-24.3, -18.9, -15.1], "r²SCAN-D4": [-24.6, -19.2, -15.3], "ωB97M(2)": [-24.9, -19.4, -15.6], "CCSD(T)": [-25.1, -19.6, -15.7]}}, "H2": {"fastest_at_400_°C": "H2 → 2 H", "log10 of a ceiling on the calculated channels' forward rate per second at 200, 300 and 400 °C": {"ωB97M-V": [-39.8, -31.6, -25.8], "PBE0-D3(BJ)": [-38.0, -30.1, -24.5], "r²SCAN-D4": [-39.4, -31.3, -25.6], "ωB97M(2)": [-39.8, -31.6, -25.8], "CCSD(T)": [-40.2, -31.9, -26.1]}}}}, "simulated_growth": {"about": "Simulated every 25 °C. Growth is the metal's atoms a nm² in the last cycle, and counts from 0.15. It's unlimited, as in chemical vapour deposition, if it's over 30 or if a dose of the precursor by itself still deposits over a quarter as much after 200 to 1,900 s of it, on the shared steps, which lack any traps or routes that this cycle's add. That deposit may then still be changing, by tenfold or more. What one reactant deposits otherwise is named at about that share, and etching is a net loss of the metal. Such rates assume an endless supply of gas. Self-limited growth needn't be saturated, since the cycle may clear the residues that stop a reactant by itself. A window is where growth is self-limited, the metal's share of the deposit is within 9 at.% of the film's, the precursor doesn't go on depositing with its residues, and no foreign solid is named. One is named only if it's favoured at the end of every dose (in unlimited growth, of the precursor's), among the elements and the incomplete set of compounds, nearly all binary, that were calculated. The face also has to hold over one atom a nm² of each of its foreign elements, even if only in whole ligands, so a solid may be favoured within a window too. Of several, the one that gains most for each of its atoms is named, though another may be more stable. All four functionals put every checked deposition from a halide, a carbonyl or RuO4 too far uphill, by about half of its enthalpy's mean size, so a lack of growth, or etching, may be false even where they agree.", "doubt": "The precursor's carbon has no sink in the model's main runs, so any that stays shuts the face, and limits the growth by assumption. A lack of deposition by the precursor alone, or a window's upper end, is therefore no sign that it's stable. In the other limit, if its carbon can also become graphite with no barrier, which may be too easy, the precursor alone first goes on depositing at 300 °C in rev-vdW-DF2. Only bare C atoms and chains become graphite, so any other fragments can jam the face, and delay that by over 100 K. Whether rev-vdW-DF2 has a window rests on which adsorbates are assumed to crowd each other.", "rev-vdW-DF2": {"outcomes": {"50 to 250 °C": "no growth of Ni", "275 to 375 °C": "self-limited growth", "400 to 650 °C": "etching"}, "°C": [100, 150, 200, 250, 300, 350, 400], "Ni in a cycle": [0, 0, 0, 0, 0.77, 1.2, -0.26], "Ni from the precursor alone, with no sink for its carbon": [0, 0, 0, 0, 0, 0, 0], "Ni from the precursor alone, if its residues can form solids, and its carbon graphite, with no barrier": [0, 0, 0, 0.014, 0.46, 2.5, 13], "C left in broken ligands by its first dose": [12, 12, 12, 12, 11, 7.5, 9.5], "at_250_°C_where_the_cycles_give_no_growth": {"left_on_each_nm2": {"I*": 4.8, "CNC(CH3)NC*": 3.0}, "most_limiting_step": "CNC(CH3)NC* → CNC(CH2)NC* + H*, in the dose and purge of Ni(Me-amd)2. Its barrier on the bare face is 1.73 eV. Made ten times faster both ways, it raises the growth a few cycles later from -0.0037 to 0.056, the most of 30 tried that pile up no residue. Over the last 20 of 200 more cycles the mean growth is 0.056 with that haste, and -0.0037 without."}}, "r²SCAN+rVV10": {"outcomes": {"50 °C": "no growth of Ni, with solid NiI2 favoured", "75 to 275 °C": "no growth of Ni", "300 to 375 °C": "self-limited growth", "400 to 650 °C": "etching"}, "°C": [100, 150, 200, 250, 300, 350, 400], "Ni in a cycle": [0, 0, 0, 0, 0.43, 1.6, -1.0], "Ni from the precursor alone, with no sink for its carbon": [0, 0, 0, 0, 0, 0, 0], "Ni from the precursor alone, if its residues can form solids, and its carbon graphite, with no barrier": [0, 0, 0, 0.0083, 0.18, 1.8, 8.4], "C left in broken ligands by its first dose": [15, 15, 15, 14, 12, 9.0, 9.4], "at_275_°C_where_the_cycles_give_no_growth": {"left_on_each_nm2": {"I*": 4.8, "CNC(CH3)NC*": 3.5}, "most_limiting_step": "CNC(CH3)NC* → CNC(CH2)NC* + H*, in the dose and purge of Ni(Me-amd)2. Its barrier on the bare face is 1.79 eV. Made ten times faster both ways, it raises the growth a few cycles later from 0.072 to 0.36, the most of 26 tried that pile up no residue. Over the last 20 of 200 more cycles the mean growth is 0.36 with that haste, and 0.072 without."}}, "optB88-vdW": {"outcomes": {"50 to 200 °C": "no growth of Ni", "225 °C": "no growth of Ni, with solid C favoured", "250 °C": "no growth of Ni", "275 °C": "etching", "300 °C": "no growth of Ni", "325 to 650 °C": "etching"}, "°C": [100, 150, 200, 250, 300, 350, 400], "Ni in a cycle": [0, 0, 0, -0.057, -0.095, -1.8, -11], "Ni from the precursor alone, with no sink for its carbon": [0, 0, 0, 0, 0.017, 0, 0], "Ni from the precursor alone, if its residues can form solids, and its carbon graphite, with no barrier": [0, 0, 0, 0.0057, 0.35, 2.0, 8.5], "C left in broken ligands by its first dose": [12, 12, 12, 12, 11, 7.1, 9.4], "at_300_°C_where_the_cycles_give_no_growth": {"left_on_each_nm2": {"I*": 4.7, "CNC(CH3)NC*": 1.6, "CN*": 0.65, "C2*": 0.3}, "most_limiting_step": "2 I* → I2(g), in the dose and purge of HI. Its barrier on the bare face is 4.07 eV. Made ten times faster both ways, it raises the growth a few cycles later from -0.095 to 0.49, the most of 30 tried that pile up no residue. Over the last 20 of 200 more cycles the mean growth is 0.49 with that haste, and -0.095 without."}}, "RPBE": {"outcomes": {"50 to 150 °C": "no growth of Ni", "175 to 650 °C": "etching"}, "°C": [100, 150, 200, 250, 300, 350, 400], "Ni in a cycle": [0, -0.036, -2.1, -47, -350, -1000, -2100], "Ni from the precursor alone, with no sink for its carbon": [0, 0, 0, 0, 0, 0, 0], "Ni from the precursor alone, if its residues can form solids, and its carbon graphite, with no barrier": [0, 0, 0, 0, 0, 0, 0], "C left in broken ligands by its first dose": [0, 0, 0, 0, 0, 0, 0], "at_150_°C_where_the_cycles_give_no_growth": {"left_on_each_nm2": {"I*": 4.7}}}, "rev-vdW-DF2, if every adsorbate crowds every other": {"50 to 225 °C": "no growth of Ni", "250 to 300 °C": "no growth of Ni, with solid C favoured", "325 to 650 °C": "etching"}, "rev-vdW-DF2, if a metal atom can join or leave the film with one halogen, as at a kink": {"50 to 250 °C": "no growth of Ni", "275 to 375 °C": "self-limited growth", "400 to 650 °C": "etching"}}, "one_simulated_cycle": {"about": "Cycle 5 of rev-vdW-DF2's simulation at 325 °C, on each nm². Only the largest amounts are given.", "doses": [{"dose": "Ni(Me-amd)2", "gases_given_off_less_taken_up": {"H2(g)": 10, "HCN(g)": 4.6, "Ni(Me-amd)2(g)": -1.5}, "left_after_its_purge": {"I*": 4.7, "C2*": 2.0, "CNC(CH3)NC*": 0.75, "CHC*": 0.45, "CN*": 0.37, "C*": 0.069}}, {"dose": "HI", "gases_given_off_less_taken_up": {"HI(g)": -93000, "H2(g)": 46000, "I2(g)": 46000, "I(g)": 1.9, "HCN(g)": 1.3, "NiI2(g)": 0.28, "C2H4(g)": 0.12}, "left_after_its_purge": {"I*": 4.8, "C2*": 2.5, "CHC*": 0.38, "CN*": 0.27, "CNC(CH3)NC*": 0.17, "C*": 0.093}}, {"dose": "H2", "gases_given_off_less_taken_up": {"H2(g)": -9.3, "CH4(g)": 3.6, "C2H4(g)": 1.1, "HCN(g)": 0.27, "HI(g)": 0.04}, "left_after_its_purge": {"I*": 4.7, "CN*": 0.24, "C2*": 0.1}}]}, "simulated_window_up_to_400_°C": {"rev-vdW-DF2": "275 to 375 °C", "r²SCAN+rVV10": "300 to 375 °C", "optB88-vdW": "none", "RPBE": "none", "agreement": "The functionals disagree on whether there is one.", "rev-vdW-DF2, if every adsorbate crowds every other": "none", "rev-vdW-DF2, if the steps whose tops weren't found have no barrier": "275 to 375 °C", "rev-vdW-DF2, if a metal atom can join or leave the film with one halogen, as at a kink": "275 to 375 °C", "what the precursor's own deposition leaves of each window if its carbon can also become graphite with no barrier": {"rev-vdW-DF2": "275 °C", "r²SCAN+rVV10": "none"}, "caveat": "Within rev-vdW-DF2's window, a long dose of the precursor by itself favours solid C. It might go on decomposing on that solid, which the model can't show, so a real window may end far lower.", "solids_within_a_cycle": "At 325 °C rev-vdW-DF2 favours solid C after Ni(Me-amd)2, by 0.98 eV an atom; and C after HI, by 0.64 eV an atom. The model keeps such atoms on top, for another dose to remove, so a real film may be less pure, or that solid."}}